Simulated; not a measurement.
{"formula": "SrRuGa", "space_group": "P4/nmm", "property": "orbital make-up of the electronic states", "method": {"name": "r²SCAN, with Löwdin's projections of the states", "program": "our DFT code", "known_error": "In our tests on 61 crystals, our DFT code and VASP agreed within 0.05 eV on a centre and 1 point on a share nine times in ten, but another choice of orbitals often changes a share by 10 to 60% of itself, and typically moves a centre by 0.1 eV, or by 0.3 for an early metal's d and 0.7 for a metal's p."}, "notes": ["Our DFT code projects the states on free atoms' orbitals, made orthogonal by Löwdin's method, and our own script averages over energy, so counts and shares are approximate.", "A shell's centre is the mean energy of the middle 80% of its filled states, over all its element's atoms, and its marks are the means around their 10% and 90% points. Its count includes its share of the bonds, so a formally empty shell has one too.", "Energies are from the Fermi level, and states are counted down to −12 eV, or −17 for Ga 4s and Ga 4p. A shell may have gaps between its marks, so its centre is a mean and needn't be a level. Weight in a distant band can pull a mark far out, and the centre too.", "Densities of states are of both spins, and are converged to about 5%, except beside narrow peaks and in dips. Those at the Fermi level are averaged over about 0.1 eV, so beside a steep edge they take in its tail.", "The rest of the states lies in shells that aren't named, such as most elements' outer s, or in no orbital, as between the atoms. Most metals' empty p shells aren't projected on, so their neighbours' counts and shares take in part of that weight.", "The empty d shell of Sr is projected on for the shares, and not for the counts.", "The d shell of Sr is wide enough to take in part of the neighbours' states, so its weight at the Fermi level can be too high."], "values": {"filled_shells": {"Ru 4d": {"electrons_per_atom": 7.7, "centre_eV": -1.65, "lower_mark_eV": -3.5, "upper_mark_eV": -0.4}, "Ga 4s": {"electrons_per_atom": 1.3, "centre_eV": -6.45, "lower_mark_eV": -7.4, "upper_mark_eV": -3.6}, "Ga 4p": {"electrons_per_atom": 2.4, "centre_eV": -2.31, "lower_mark_eV": -3.6, "upper_mark_eV": -0.8}}, "states_at_the_fermi_level_per_eV_per_atom": 0.54, "mean_states_per_eV_per_atom_in_ranges_from_the_fermi_level": {"−1.5 to 0 eV": 1.01, "−0.3 to 0 eV": 0.71, "0 to 0.3 eV": 0.5, "0 to 1.5 eV": 0.54}, "shares_at_the_fermi_level_percent": {"Ru 4d": 42, "Ga 4p": 25, "Sr 4d": 24, "Ga 4s": 3, "the rest": 6}, "states_at_the_fermi_level_per_eV_per_atom_of_its_element": {"Sr 4d": 0.39, "Ru 4d": 0.69, "Ga 4s": 0.043, "Ga 4p": 0.4}}, "structure": {"origin_choice": 2, "cell": {"a": 4.587, "c": 6.78}, "sites": [["Sr", "2c", 0.25, 0.25, 0.3138], ["Ru", "2a", 0.75, 0.25, 0], ["Ga", "2c", 0.25, 0.25, 0.8545]], "relaxed_in": "r²SCAN", "starting_structure": "a calculated one from the Open Quantum Materials Database"}, "ground_state": {"method": "r²SCAN", "program": "our DFT code", "energy_above_hull_meV_per_atom": 14, "magnetic_order": "none"}, "notes_on_the_results": {"notes": ["Within 1.5 eV of the Fermi level the density of states, per eV and atom and averaged over about 0.1 eV, is highest (1.35) at −1.25 eV. It stays above half of that from −2.68 to −0.12 eV, which reaches beyond those 1.5 eV. Within 1.5 eV of the Fermi level it is lowest (0.29) at +0.65 eV."]}, "run_times": {"this_property": ["Our DFT code, r²SCAN single point with density of states, 2 runs (6 atoms, 384 k-points, 1,960-point k-mesh for the density of states): 42 to 45 s each on 4 vCPUs (AMD EPYC).", "Of these, the runs added for the analysis of the shells (methods run: r²SCAN) used 3.0 vCPU-minutes.", "Of these, the runs added for the analysis of the Fermi level (methods run: r²SCAN) used 2.8 vCPU-minutes.", "A calculation may also rest on runs that weren't added for it."]}}